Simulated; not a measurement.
{"formula": "BaCa5Zn6", "space_group": "Cmmm", "property": "optical response and colour of a metal", "method": {"name": "r²SCAN", "program": "dft", "known_error": "In our tests on 21 metals, its reflectance near 633 nm missed the measured one by 4 percentage points in the median, but by 19 to 28 in copper, TiN and AuAl₂, and in an earlier test by 38 in VN."}, "notes": ["The spectrum is that of independent particles, without local fields or spin–orbit coupling. The free electrons' damping isn't calculated, but taken as 0.1 eV. The transitions between bands are smeared by 0.1 eV, and their lifetimes, which would smooth peaks and dips, are left out.", "A reflectance is a flat surface's at normal incidence, and the colour is that of its mirror reflection in daylight. They and ε are means over polarisations. The film is free-standing and has that mean ε, and the sunlight is AM1.5G. The sphere is far smaller than the wavelength, and a value for a range is a mean over photon energy. The dip is the lowest clear local minimum from 390 to 750 nm, and its place is only rough.", "The lowest plasmon is taken as the first energy at which ε₁ rises through zero with an ε₂ under 2, or under 5 if that zero is sharp. The strongest peak of energy loss can lie far higher. Over 8 eV ε₁ often grazes zero, so the plasmon can be many eV wide, and another zero could have counted. Its energy hasn't been tested against measurement."], "values": {"unscreened_plasma_energy_of_free_electrons_eV": 4.19, "least_unscreened_plasma_energy_over_polarisations_eV": 3.75, "polarisation_of_plasmon_and_onset": "along c", "lowest_plasmon_eV": 9.3, "interband_onset_eV": null, "reflectance_percent": {"450 nm": 59, "550 nm": 59, "633 nm": 56, "650 nm": 56}, "permittivity_at_633_nm": {"ε1": -5.1, "ε2": 11}, "dip_in_reflectance": {"wavelength_nm": 630, "reflectance_percent": 56}, "interband_ε2": {"0.5 eV": 94, "0.75 eV": 37, "1 eV": 18, "1.25 eV": 10, "1.5 eV": 7.7, "2 eV": 11, "3 eV": 5.1, "5 eV": 3.3}, "plasmonic_quality_−ε1/ε2_at_633_nm": 0.47, "colour_CIELAB": {"L*": 81, "a*": -2, "b*": 0, "C*": 2}, "sunlight_absorbed_by_an_opaque_piece_percent": 31, "daylight_through_a_10_nm_film_percent": 37, "width_of_hyperbolic_range_eV": 0.0, "absorption_of_a_small_sphere_in_water_um2_per_um3": {"400 to 700 nm": 33, "700 to 1350 nm": 6.9}, "mean_interband_ε2_from_800_to_2500_nm": 27}, "structure": {"cell": {"a": 5.291, "b": 15.889, "c": 7.407}, "sites": [["Ba", "2a", 0, 0, 0], ["Ca", "2d", 0, 0, 0.5], ["Ca", "4i", 0, 0.3312, 0], ["Ca", "4j", 0, 0.3361, 0.5], ["Zn", "4l", 0, 0.5, 0.2703], ["Zn", "8n", 0, 0.1734, 0.2632]], "relaxed_in": "r²SCAN", "starting_structure": "a calculated one from the Alexandria database"}, "ground_state": {"method": "r²SCAN", "program": "dft", "energy_above_hull_meV_per_atom": 57, "magnetic_order": "none"}, "notes_on_the_results": {"notes": ["The free electrons' plasma energy is 4.19 eV (3.7 along a, 4.3 along b and 4.5 along c). The plasmon is given for light polarised along c, where the crystal conducts best. With the transitions between bands, the lowest plasmon lies at 9.30 eV, where that polarisation's ε₁ rises through zero and ε₂, with the free electrons' part, is 0.69.", "Up to 8 eV, the mean ε₂ of the transitions between bands has local peaks of 11 at 2.1 eV and 5.6 at 4.3 eV. For light polarised along c, the ε₂ of the transitions between bands is already over 1 at 0.3 eV, the lowest energy that is looked at, so no onset is given. A clear window, in which it stays under 1 just above the plasmon, is looked for only where the plasmon lies under 5 eV.", "At 633 nm, depending on the polarisation, it reflects 53% along a, 57% along b and 56% along c, a contrast of 4 points.", "The absorption of a small sphere of it in water has no strong, clear peak between 0.5 and 5 eV, but rises to 150 μm² per μm³ by 5 eV. The sphere's plasmon needs ε₁ near −3.5 and a small ε₂."]}, "run_times": {"this_property": ["r²SCAN single point with independent-particle optics (12 atoms, 192 k-points, 96-point k-mesh for the optics, 184 bands, k·p interpolation between the k-points): 2.5 min on 4 vCPUs (AMD EPYC)."]}}